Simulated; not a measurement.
{"formula": "Pd2ZrIn", "space_group": "P6_3/mmc", "property": "relaxed structure and formation energy", "method": {"name": "r²SCAN", "program": "dft", "known_error": "On alloys and other crystals with few anions or none in our tests, it missed measured formation enthalpies by 0.05 eV per atom and volumes by 1.5% on average. Its competing phases and elements may have used any of our builds. Put on one zero, their energies agreed within 0.13 meV per atom in nine of ten, but about one magnetic run in fifty ended in another state."}, "notes": ["A learned potential took the relaxation's first steps, and DFT finished it. No distortion of lower symmetry was looked for, except any that an order of spins or orbitals brings, so the crystal may be unstable against one.", "The hull is built from a list of measured and predicted phases of these elements, in the same method. Most of those were relaxed by a learned potential and then loosely by DFT, which in a few left the potential's cell as it was.", "In our tests the cohesive energies of 22 transition metals missed by 0.4 eV per atom on average, and a compound carries its elements' errors in proportion.", "The states at the Fermi level are averaged over about 0.1 eV."], "values": {"formation_energy_eV_per_atom": -0.696, "energy_above_hull_meV_per_atom": 56, "cohesive_energy_eV_per_atom": 4.77, "band_gap_eV": 0.0, "states_at_fermi_level_per_eV_per_atom": 0.61, "unenhanced_sommerfeld_coefficient_mJ_per_K2_per_mol_of_atoms": 1.43, "density_g_per_cm3": 9.36, "volume_Å3_per_atom": 18.58, "magnetic_order": "none", "dimensions_of_bonding": 3, "is_polar": false, "nearest_neighbours_Å": {"Pd–In": 2.7, "Pd–Zr": 2.88}, "neighbours": {"Pd": "3 In at 2.70 Å, 4 Pd (1 at 2.74 and 3 at 3.00 Å) and 4 Zr (1 at 2.88 and 3 at 2.93 Å)", "Zr": "8 Pd (2 at 2.88 and 6 at 2.93 Å) and 6 In at 3.35 Å", "In": "6 Pd at 2.70 Å and 6 Zr at 3.35 Å"}, "lowest_mixture_of_other_formulas": [{"formula": "ZrPdIn", "space_group": "P-62c", "share_of_atoms": 0.469, "formation_energy_eV_per_atom": -0.683, "structure_is_from": "our own calculations"}, {"formula": "ZrPd3", "space_group": "P6_3/mmc", "share_of_atoms": 0.375, "formation_energy_eV_per_atom": -0.847, "structure_is_from": "the Materials Project"}, {"formula": "Pd2In3", "space_group": "P-3m1", "share_of_atoms": 0.156, "formation_energy_eV_per_atom": -0.556, "structure_is_from": "the Materials Project"}], "energy_above_that_mixture_meV_per_atom": 28}, "measured": ["Measured on Pd2ZrIn (Heusler, Fm-3m): band gap 0 eV (a metal, no gap)."], "structure": {"cell": {"a": 4.494, "c": 8.495}, "sites": [["Pd", "4f", "1/3", "2/3", 0.5886], ["Zr", "2c", "1/3", "2/3", 0.25], ["In", "2a", 0, 0, 0]], "relaxed_in": "r²SCAN", "before_relaxation": {"source": "a calculated one from the Alexandria database", "space_group": "P6_3/mmc", "cell": {"a": 4.537, "c": 8.524}, "sites": [["Pd", "4f", "1/3", "2/3", 0.5887], ["Zr", "2c", "1/3", "2/3", 0.25], ["In", "2a", 0, 0, 0]]}}, "notes_on_the_results": {"notes": ["The formation energy is relative to fcc Pd (ferromagnetic in r²SCAN, unlike the real metal; the moments lower that metal by about 10 meV per Pd atom), ω-Zr (lower in r²SCAN than its usual form) and tetragonal In.", "The crystal lies 56 meV per atom above another structure of this formula, one from the Materials Project in space group Fm-3m. That structure has a formation energy of −0.752 eV per atom and 17.8 Å³ per atom, and is listed with 4 atoms in its primitive cell. On its own mesh of k-points, that structure's gap is zero in r²SCAN.", "No lower state came from starting with parallel or opposed spins."]}, "run_times": {"relaxation_and_ground_state": ["The learned potential PET-MAD, first guess at the structure, which DFT may not use (8 atoms): 11 s on 4 vCPUs (AMD EPYC).", "r²SCAN single point, 8 runs (8 atoms): from 7 s (320 k-points, light settings) to 25 s (320 k-points, spin-polarised, light settings) on 4 vCPUs (Intel Xeon), summing to 2.1 min.", "r²SCAN single point, 3 runs (16 atoms, spin-polarised, light settings): from 7 s to 14 s (both of those: 160 k-points) on 16 vCPUs, summing to 34 s.", "r²SCAN relaxation (8 atoms, 405 k-points, 5 steps): 13 s on 4 vCPUs (Intel Xeon).", "r²SCAN single point with band energies (8 atoms, 405 k-points, bands at 147 k-points): 47 s on 4 vCPUs (Intel Xeon).", "Together these used 22 vCPU-minutes."]}}